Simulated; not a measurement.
{"formula": "BaSrGa4O8", "space_group": "Imm2", "property": "phonon spectrum", "method": {"name": "harmonic phonons by finite displacements in r²SCAN", "program": "The DFT code for the forces and phonopy 4.13 for the interpolation, with our own scripts for the force constants and sums", "known_error": "In our tests of r²SCAN on insulators without moments, the highest optical frequency at Γ, without any longitudinal shift, was typically 1.3% from the measured one (91 crystals) and the entropy at 298 K 1.2% (62), with nine in ten within about 6 and 4%, but one soft polar mode was 30% too low."}, "notes": ["The force constants are from frozen waves at 5 distinct wavevectors, on a superlattice that is at least 10 Å across.", "The LO–TO splitting is from Born charges and ε∞ found by perturbation theory with r²SCAN.", "The optical frequencies at Γ are without the shift of the longitudinal modes.", "The sums over the modes are given whether or not the crystal survives to each temperature, and leave out anharmonicity and thermal expansion.", "An instability between the calculated wavevectors could be missed, as could a weak one to a uniform strain.", "The Debye temperature is that of a Debye spectrum with the same mean frequency, and can lie far from the usual one, which rests on the sound waves.", "The dispersion's lines are in the reciprocal axes of the conventional cell, and run from Γ up to the wave that doubles the primitive cell. A point with * is interpolated, which is least sure for the lowest branches, and can make a real mode imaginary. At ζ = 0 the longitudinal modes have their shift for that direction.", "Wavevectors q are in the reciprocal axes of the conventional cell. After ≡ comes the shortest equivalent one.", "The remaining notes are on the crystal's structure and ground state.", "The gap in r²SCAN is typically 20 to 30% too narrow, by our tests."], "values": {"has_imaginary_modes": false, "highest_frequency_cm-1": 819, "optical_frequencies_at_gamma_cm-1": [74, 82, 92, 111, 116, 131, 131, 145, 167, 174, 178, 183, 190, 223, 224, 228, 249, 250, 260, 288, 304, 332, 334, 394, 401, 477, 501, 506, 525, 532, 547, 651, 657, 664, 675, 679, 714, 788, 792], "highest_longitudinal_frequency_at_gamma_cm-1": 819, "frequencies_at_zone_boundary_cm-1": {"q = (0, 0, 1) ≡ (0, 1, 0)": [44, 60, 68, 78, 90, 90, 113, 120, 121, 123, 136, 157, 159, 191, 198, 202, 219, 248, 251, 254, 261, 264, 268, 276, 285, 376, 385, 414, 473, 484, 505, 523, 546, 589, 648, 664, 671, 673, 714, 735, 777, 804], "q = (0, 1/2, 1/2)": [47, 71, 80, 84, 86, 106, 107, 114, 120, 124, 129, 151, 167, 181, 187, 192, 204, 220, 239, 240, 253, 268, 281, 292, 333, 351, 397, 406, 478, 513, 518, 531, 543, 584, 643, 648, 671, 675, 726, 730, 784, 794], "q = (1/2, 0, 1/2)": [57, 67, 70, 84, 84, 96, 107, 119, 119, 123, 139, 154, 158, 162, 184, 193, 209, 212, 227, 247, 264, 275, 285, 302, 317, 357, 391, 405, 499, 504, 512, 520, 562, 577, 642, 644, 674, 676, 722, 726, 786, 799], "q = (1/2, 1/2, 0)": [59, 68, 70, 72, 94, 95, 102, 104, 121, 133, 147, 150, 161, 167, 204, 211, 220, 230, 233, 250, 257, 264, 269, 304, 334, 369, 391, 401, 481, 491, 510, 525, 548, 571, 660, 664, 669, 671, 715, 718, 788, 808]}, "dispersion_cm-1": {"(ζ, 0, 0)": {"ζ = 0": [0, 0, 0, 74, 82, 104, 111, 131, 131, 132, 145, 167, 174, 183, 184, 190, 224, 228, 232, 249, 250, 260, 288, 332, 334, 359, 394, 401, 477, 506, 524, 525, 532, 562, 651, 657, 664, 679, 712, 714, 792, 819], "ζ = 1/2*": [46, 46, 66, 82, 86, 91, 98, 112, 115, 128, 139, 158, 164, 185, 193, 211, 218, 230, 241, 247, 257, 263, 278, 309, 319, 369, 389, 405, 481, 490, 512, 529, 539, 575, 650, 661, 668, 676, 712, 722, 786, 812], "ζ = 1": [44, 60, 68, 78, 90, 90, 113, 120, 121, 123, 136, 157, 159, 191, 198, 202, 219, 248, 251, 254, 261, 264, 268, 276, 285, 376, 385, 414, 473, 484, 505, 523, 546, 589, 648, 664, 671, 673, 714, 735, 777, 804]}, "(0, ζ, 0)": {"ζ = 0": [0, 0, 0, 74, 89, 92, 111, 116, 131, 143, 145, 174, 178, 183, 189, 192, 223, 224, 228, 249, 251, 260, 288, 304, 334, 375, 394, 401, 477, 501, 506, 525, 547, 566, 657, 664, 675, 679, 713, 732, 788, 792], "ζ = 1/2*": [49, 53, 75, 76, 83, 100, 103, 106, 126, 127, 147, 167, 168, 179, 193, 214, 225, 231, 238, 241, 253, 257, 275, 297, 315, 375, 388, 410, 474, 495, 503, 535, 537, 578, 654, 668, 671, 673, 717, 732, 780, 800], "ζ = 1": [44, 60, 68, 78, 90, 90, 113, 120, 121, 123, 136, 157, 159, 191, 198, 202, 219, 248, 251, 254, 261, 264, 268, 276, 285, 376, 385, 414, 473, 484, 505, 523, 546, 589, 648, 664, 671, 673, 714, 735, 777, 804]}, "(0, 0, ζ)": {"ζ = 0": [0, 0, 0, 82, 82, 92, 116, 129, 131, 131, 145, 167, 178, 178, 183, 190, 223, 227, 228, 250, 260, 260, 291, 304, 332, 334, 401, 425, 477, 501, 508, 532, 547, 577, 651, 657, 664, 675, 714, 741, 788, 792], "ζ = 1/2*": [53, 67, 69, 91, 91, 93, 110, 113, 117, 131, 134, 147, 151, 161, 198, 204, 208, 210, 243, 252, 253, 253, 296, 297, 307, 364, 392, 410, 482, 511, 520, 521, 546, 588, 640, 646, 673, 674, 724, 730, 785, 795], "ζ = 1": [44, 60, 68, 78, 90, 90, 113, 120, 121, 123, 136, 157, 159, 191, 198, 202, 219, 248, 251, 254, 261, 264, 268, 276, 285, 376, 385, 414, 473, 484, 505, 523, 546, 589, 648, 664, 671, 673, 714, 735, 777, 804]}}, "density_of_states": {"bin_width_cm-1": 50, "percent_of_modes": [1, 13, 13, 10, 11, 8, 4, 4, 2, 3, 8, 3, 2, 7, 5, 3, 1]}, "mean_frequency_cm-1": 340, "mean_frequency_by_element_cm-1": {"Ba": 83, "Sr": 141, "Ga": 255, "O": 439}, "debye_temperature_of_the_mean_frequency_K": 652, "widest_gap_cm-1": 48, "branch_groups": [{"branches": 26, "range_cm-1": [0, 376], "kinetic_energy_percent": {"O": 40, "Ga": 37, "Ba": 12, "Sr": 11}}, {"branches": 2, "range_cm-1": [385, 425], "kinetic_energy_percent": {"O": 73, "Ga": 26}}, {"branches": 6, "range_cm-1": [473, 593], "kinetic_energy_percent": {"O": 81, "Ga": 19}}, {"branches": 4, "range_cm-1": [640, 679], "kinetic_energy_percent": {"O": 89, "Ga": 11}}, {"branches": 2, "range_cm-1": [712, 741], "kinetic_energy_percent": {"O": 92}}, {"branches": 2, "range_cm-1": [777, 819], "kinetic_energy_percent": {"O": 94}}], "zero_point_energy_meV_per_atom": 63.2, "vibrational_free_energy_meV_per_atom": {"50 K": 63, "100 K": 60, "200 K": 49, "298 K": 29, "600 K": -68, "1000 K": -252}, "vibrational_entropy_J_per_K_mol_atoms": {"50 K": 2.2, "100 K": 6.9, "200 K": 15.7, "298 K": 22.8, "600 K": 37.8, "1000 K": 49.9}, "isochoric_heat_capacity_J_per_K_mol_atoms": {"50 K": 4.4, "100 K": 9.6, "200 K": 15.9, "298 K": 19.3, "600 K": 23.1, "1000 K": 24.2}, "isochoric_specific_heat_at_298_K_J_per_g_K": 0.428, "mean_on_site_force_constant_N_per_m": {"Ba": 70, "Sr": 124, "Ga": 386, "O": 229}, "rms_displacement_along_one_axis_at_298_K_Å": {"Ba": 0.106, "Sr": 0.087, "Ga": 0.078, "O": 0.105}, "rms_displacement_along_one_axis_at_0_K_Å": {"Ba": 0.041, "Sr": 0.04, "Ga": 0.038, "O": 0.061}, "rms_displacement_by_axis_at_298_K_Å": {"Ba": {"a": 0.095, "b": 0.096, "c": 0.125}, "Sr": {"a": 0.087, "b": 0.083, "c": 0.092}, "Ga": {"a": 0.081, "b": 0.074, "c": 0.079}, "O": {"a": 0.11, "b": 0.102, "c": 0.103}}}, "structure": {"cell": {"a": 8.446, "b": 9.281, "c": 5.239}, "sites": [["Ba", "2a", 0, 0, 0], ["Sr", "2b", 0, 0.5, 0.4354], ["Ga", "8e", 0.2068, 0.3324, 0.9613], ["O", "4c", 0.2026, 0, 0.5822], ["O", "4d", 0, 0.3223, 0.0701], ["O", "8e", 0.2131, 0.3319, 0.6098]], "relaxed_in": "r²SCAN", "starting_structure": "a calculated one, made by putting other elements into a structure from the Materials Project or the Crystallography Open Database and relaxing it with the learned potential PET-OMat"}, "ground_state": {"method": "r²SCAN", "program": "dft", "energy_above_hull_meV_per_atom": 0, "magnetic_order": "none"}, "notes_on_the_results": {"notes": ["The zone's boundary is listed only where a wave doubles the cell. The softest mode there has 42% of its kinetic energy on O, 36% on Ga and 13% on Sr. O moves furthest."]}, "run_times": {"this_property": ["r²SCAN single point, 25 runs (14 atoms, 64 k-points): 17 to 31 s each on 4 vCPUs (AMD EPYC), summing to 8.8 min.", "r²SCAN single point, 80 runs (28 atoms, 32 k-points): 11 to 19 s each on 16 vCPUs, summing to 18 min.", "r²SCAN DFPT permittivity and Born charges with their ground state (14 atoms, 45 k-points, further k-points of its own for the field's response): 15 s on 16 vCPUs (AMD EPYC).", "phonopy, phonon spectrum and thermal properties from given force constants (14 atoms): 11 s on 4 vCPUs (Intel Xeon).", "phonopy, phonon density of states from given force constants (14 atoms): 6 s on 4 vCPUs (Intel Xeon).", "phonopy, phonon dispersion from given force constants (14 atoms): 2 s on 4 vCPUs (Intel Xeon).", "Together these used 5.6 vCPU-hours."]}}